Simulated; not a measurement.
{"formula": "MgZnGe", "space_group": "P4/nmm", "property": "orbital make-up of the electronic states", "method": {"name": "r²SCAN, with Löwdin's projections of the states", "program": "our DFT code", "known_error": "In our tests on 61 crystals, our DFT code and VASP agreed within 0.05 eV on a centre and 1 point on a share nine times in ten, but another choice of orbitals often changes a share by 10 to 60% of itself, and typically moves a centre by 0.1 eV, or by 0.3 for an early metal's d and 0.7 for a metal's p."}, "notes": ["Our DFT code projects the states on free atoms' orbitals, made orthogonal by Löwdin's method, and our own script averages over energy, so counts and shares are approximate.", "A shell's centre is the mean energy of the middle 80% of its filled states, over all its element's atoms, and its marks are the means around their 10% and 90% points. Its count includes its share of the bonds, so a formally empty shell has one too.", "In our tests against measurement (in arXiv:1505.05245 and arXiv:2007.11150), r²SCAN put the d states of Zn and Cd 1.6 to 3.2 eV too high.", "Energies are from the Fermi level, and states are counted down to −17 eV. A shell may have gaps between its marks, so its centre is a mean and needn't be a level. Weight in a distant band can pull a mark far out, and the centre too.", "Densities of states are of both spins, and are converged to about 5%, except beside narrow peaks and in dips. Those at the Fermi level are averaged over about 0.1 eV, so beside a steep edge they take in its tail."], "caution": "Some of these results are doubtful; see the notes after them.", "structure": {"origin_choice": 2, "cell": {"a": 4.037, "c": 6.603}, "sites": [["Mg", "2c", 0.25, 0.25, 0.3411], ["Zn", "2a", 0.75, 0.25, 0], ["Ge", "2c", 0.25, 0.25, 0.7498]], "relaxed_in": "r²SCAN", "starting_structure": "a calculated one from the Alexandria database"}, "values": {"filled_shells": {"Zn 3d": {"electrons_per_atom": 10.0, "centre_eV": -8.17, "lower_mark_eV": -8.5, "upper_mark_eV": -7.8}, "Ge 4s": {"electrons_per_atom": 1.7, "centre_eV": -9.04, "lower_mark_eV": -11.0, "upper_mark_eV": -4.3}, "Ge 4p": {"electrons_per_atom": 4.3, "centre_eV": -3.25, "lower_mark_eV": -6.5, "upper_mark_eV": -0.9}}, "states_at_the_fermi_level_per_eV_per_atom": 0.22, "mean_states_per_eV_per_atom_in_ranges_from_the_fermi_level": {"−1.5 to 0 eV": 0.23, "−0.3 to 0 eV": 0.23, "0 to 0.3 eV": 0.19, "0 to 1.5 eV": 0.29}, "shares_at_the_fermi_level_percent": {"Ge 4p": 54, "Ge 4s": 3, "Zn 3d": 2, "the rest": 41}, "states_at_the_fermi_level_per_eV_per_atom_of_its_element": {"Zn 3d": 0.013, "Ge 4s": 0.021, "Ge 4p": 0.36}}, "ground_state": {"method": "r²SCAN", "program": "our DFT code", "energy_above_hull_meV_per_atom": 61, "magnetic_order": "none"}, "notes_on_the_results": {"notes": ["Within 1.5 eV of the Fermi level the density of states, per eV and atom and averaged over about 0.1 eV, is highest (0.40) at +1.15 eV. Within 1.5 eV of the Fermi level it is lowest (0.18) at +0.35 eV.", "The rest of the states lies in shells that aren't named, such as most elements' outer s, or in no orbital, as between the atoms. At the Fermi level it is so large that the named shells are a poor description. Most metals' empty p shells aren't projected on, so their neighbours' counts and shares take in part of that weight.", "The remaining notes are on the crystal's structure and ground state.", "Another structure of this formula, one from Alexandria in space group Pnma, lies 25 meV per atom below the crystal."]}, "run_times": {"this_property": ["Our DFT code, r²SCAN single point with density of states (6 atoms, 486 k-points, 2,560-point k-mesh for the density of states): 31 s on 4 vCPUs (Intel Xeon)."]}}